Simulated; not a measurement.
{"formula": "Pd14AuIn", "space_group": "Amm2", "property": "electric field gradients and quadrupole couplings", "method": {"name": "r²SCAN", "program": "our DFT code", "known_error": "These runs use our DFT code's usual PAW data, as the ground state did."}, "notes": ["The gradients are for atoms at rest. Vzz is the tensor's principal value of largest size. A coupling is the size of eQVzz/h, for the isotope's tabulated quadrupole moment Q (Stone, IAEA, INDC(NDS)-0833, 2021). A site's number counts its element's sites in the structure's order.", "Spin–orbit coupling is left out, which can move the gradients at and beside Au and In. In our tests it moved some heavy elements' by next to nothing, and Bi's in Bi₂Se₃ by over half.", "The gradients are those of the magnetic state, whose order, uneven filling of the orbitals or slight distortion can give a site a gradient or an asymmetry that the structure's symmetry forbids. Where it makes a site's atoms differ, the largest is given. An NQR line leaves out the hyperfine field of that order, which would split it."], "caution": "Some of these results are doubtful; see the notes after them.", "structure": {"cell": {"a": 9.151, "b": 5.598, "c": 9.608}, "sites": [["Pd", "2a", 0, 0, 0.0003], ["Pd", "2a", 0, 0, 0.5], ["Pd", "4c", 0.2473, 0, 0.167], ["Pd", "4c", 0.2485, 0, 0.6674], ["Pd", "4d", 0, 0.25, 0.2499], ["Pd", "4e", 0.5, 0.2491, 0.0852], ["Pd", "8f", 0.2475, 0.2493, 0.918], ["Au", "2b", 0.5, 0, 0.335], ["In", "2b", 0.5, 0, 0.8351]], "relaxed_in": "r²SCAN", "starting_structure": "a calculated one from the Alexandria database"}, "values": {"sites": {"Pd1": {"Vzz_1e21_V_per_m2": 0.97, "asymmetry": 0.13, "isotope": "105Pd", "quadrupole_coupling_size_MHz": 15.5, "highest_NQR_line_MHz": 4.63}, "Pd2": {"Vzz_1e21_V_per_m2": -0.53, "asymmetry": 0.54, "isotope": "105Pd", "quadrupole_coupling_size_MHz": 8.45, "highest_NQR_line_MHz": 2.41}, "Pd3": {"Vzz_1e21_V_per_m2": -2.17, "asymmetry": 0.38, "isotope": "105Pd", "quadrupole_coupling_size_MHz": 34.6, "highest_NQR_line_MHz": 10.1}, "Pd4": {"Vzz_1e21_V_per_m2": -1.38, "asymmetry": 0.01, "isotope": "105Pd", "quadrupole_coupling_size_MHz": 22.0, "highest_NQR_line_MHz": 6.6}, "Pd5": {"Vzz_1e21_V_per_m2": null}, "Pd6": {"Vzz_1e21_V_per_m2": 3.12, "asymmetry": 0.75, "isotope": "105Pd", "quadrupole_coupling_size_MHz": 49.8, "highest_NQR_line_MHz": 13.7}, "Pd7": {"Vzz_1e21_V_per_m2": -1.53, "asymmetry": 0.31, "isotope": "105Pd", "quadrupole_coupling_size_MHz": 24.4, "highest_NQR_line_MHz": 7.19}, "Au": {"Vzz_1e21_V_per_m2": 10.5, "asymmetry": 0.31, "Vzz_axis": "along b (towards a neighbouring In)", "isotope": "197Au", "quadrupole_coupling_size_MHz": 139, "highest_NQR_line_MHz": 70.7}, "In": {"Vzz_1e21_V_per_m2": 2.61, "asymmetry": 0.18, "isotope": "115In", "quadrupole_coupling_size_MHz": 48.6, "highest_NQR_line_MHz": 8.09}}}, "ground_state": {"method": "r²SCAN", "program": "our DFT code", "energy_above_hull_meV_per_atom": 34, "magnetic_order": "ferromagnetic", "kind_of_order_is_decided_in_this_method": false}, "notes_on_the_results": {"notes": ["In 10²¹ V/m², Vzz comes out as −0.43 (asymmetry 0.88) at Pd5. That isn't given as a value, since it changes much with the k-points.", "By Löwdin's projections in our DFT code, Au's d orbitals hold 9.69 electrons, and dxy + dx²−y² − (dxz + dyz)/2 − dz² is +0.04, with z along the axis of Vzz. These counts move charge from anions to cations, so they compare only between sites with like neighbours, and to about 0.03 electron. A positive imbalance makes Vzz more positive, but uneven p orbitals, which aren't counted, often outweigh it.", "The gradient at Pd1, Pd2, Pd3, Pd4, Pd6 and Pd7 is what is left of large parts that cancel. In our repeats of gradients over 0.3 × 10²¹ V/m² that passed our other checks, our DFT code's and VASP's sizes differed by over a quarter at 3 of 36 sites of Pd.", "The gradient at Au is less sure than the known error says. Those of linear gold(I) were 11 to 38% too small, and those of square-planar gold(III) up to 1.9 mm/s off, most of all where the measured one is near zero.", "At Pd1, Pd2, Pd3, Pd4, Pd6, Pd7 and In, a coarser mesh of k-points may change the gradient by up to a quarter, or by 0.04 × 10²¹ V/m² where it is small.", "Where the asymmetry is near 1, Vzz's sign and axis say little.", "The remaining notes are on the crystal's structure and ground state.", "The magnetic order is undecided, since the lowest states are too close to rank with confidence. DFT often gives a metal weak moments that the real one lacks, so this one's may not be real."]}, "run_times": {"this_property": ["Our DFT code, r²SCAN single point with electric field gradients (16 atoms, 864 k-points, spin-polarised): 3.2 min on 16 vCPUs (Intel Xeon).", "Our DFT code, r²SCAN single point with electric field gradients on a coarser k-mesh as a check (16 atoms, 360 k-points, spin-polarised): 2.3 min on 16 vCPUs (Intel Xeon).", "Our DFT code, r²SCAN single point (16 atoms, 960 k-points, spin-polarised): 9.0 min on 16 vCPUs (Intel Xeon).", "Together these used 3.9 vCPU-hours."]}}